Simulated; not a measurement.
{"formula": "BaLaAgTe2Se", "space_group": "Cmcm", "property": "Seebeck coefficient against doping and temperature", "of": {"carriers": "electrons"}, "method": {"name": "Boltzmann equation at a constant relaxation time, on r²SCAN's bands with spin–orbit coupling and without rVV10", "program": "The DFT code and BoltzTraP2 26.3.1", "known_error": "In our only tests with gaps over 1 eV in r²SCAN, on three oxides and TiCoSb, whose gaps reach 2.2 eV, it fell short of all 14 measured coefficients, typically by a third. Our checks add no k-points between the lines that a note describes, so a value can occasionally be off by several times what they show, above all where many bands cross near an edge, as in a supercell."}, "notes": ["Each mass is that of one parabolic band with as many electrons and the same conductivity or Seebeck coefficient.", "The values without an axis are for grains of all orientations side by side.", "While one sign of carrier conducts, the coefficient depends on how the relaxation time changes with energy, and not on its length. The second set of values has scattering in proportion to the density of states, which in doped crystals missed measurements by more, nearly always falling short, and sometimes had the wrong sign.", "The highest power factor is sought among the dopings of 10¹⁷ to 10²¹ per cm³ that give the coefficient the carriers' own sign, and leave the Fermi level within 0.5 eV of the gap.", "Doping only moves the Fermi level in the static crystal's bands, which is crude at 10²¹ per cm³. Phonon drag and polarons are left out, and whether the crystal can be so doped or so heated isn't calculated.", "The remaining notes are on the crystal's structure and ground state.", "r²SCAN+rVV10 puts Cu's and Ag's filled d levels too high, so such a compound's gap is typically 0.6 to 1.1 eV too narrow, and can close.", "With spin–orbit coupling a gap in r²SCAN+rVV10 is usually too narrow, so it needn't be nearer the real one than the gap without."], "values": {"net_doping_per_cm3": [1e+18, 1e+19, 1e+20, 1e+21], "seebeck_coefficient_microvolt_per_K": {"300 K": [-435, -242, -86, -23], "600 K": [-527, -331, -152, -44], "900 K": [-581, -386, -199, -64]}, "seebeck_coefficient_with_scattering_by_density_of_states_microvolt_per_K": {"300 K": [-388, -197, -54, -2], "600 K": [-475, -279, -104, -10], "900 K": [-524, -328, -143, -19]}, "seebeck_coefficient_by_axis_microvolt_per_K": {"a": {"300 K": [-437, -244, -89, -27], "600 K": [-532, -336, -157, -52], "900 K": [-589, -394, -207, -74]}, "b": {"300 K": [-434, -242, -85, -12], "600 K": [-525, -329, -148, -26], "900 K": [-574, -379, -190, -41]}, "c": {"300 K": [-430, -238, -81, null], "600 K": [-519, -323, -143, null], "900 K": [-573, -377, -190, -59]}}, "conductivity_over_relaxation_time_1e18_per_ohm_m_s": {"300 K": [0.046, 0.45, 4.3, 33], "600 K": [0.044, 0.43, 4.2, 32], "900 K": [0.041, 0.41, 4.0, 31]}, "conductivity_over_relaxation_time_by_axis_1e18_per_ohm_m_s": {"a": {"300 K": [0.066, 0.66, 6.5, 56], "600 K": [0.065, 0.65, 6.4, 56], "900 K": [0.063, 0.63, 6.2, 54]}, "b": {"300 K": [0.04, 0.4, 3.8, 24], "600 K": [0.038, 0.38, 3.6, 23], "900 K": [0.036, 0.35, 3.4, 21]}, "c": {"300 K": [0.03, 0.3, 2.7, null], "600 K": [0.028, 0.27, 2.5, null], "900 K": [0.025, 0.25, 2.3, 16]}}, "undoped_seebeck_coefficient_microvolt_per_K": {"600 K": -80, "900 K": -93}, "undoped_seebeck_coefficient_with_scattering_by_density_of_states_microvolt_per_K": {"600 K": -419, "900 K": -362}, "undoped_seebeck_coefficient_by_axis_microvolt_per_K": {"a": {"600 K": -103, "900 K": -126}, "b": {"600 K": 137, "900 K": 86}, "c": {"600 K": -467, "900 K": -378}}, "undoped_conductivity_over_relaxation_time_1e18_per_ohm_m_s": {"600 K": 3e-05, "900 K": 0.0029}, "undoped_conductivity_over_relaxation_time_by_axis_1e18_per_ohm_m_s": {"a": {"600 K": 4.4e-05, "900 K": 0.0043}, "b": {"600 K": 3.1e-05, "900 K": 0.003}, "c": {"600 K": 1.5e-05, "900 K": 0.0014}}, "undoped_carriers_of_each_sign_per_cm3": {"600 K": 380000000000000.0, "900 K": 4e+16}, "fermi_level_above_the_conduction_band_bottom_eV": {"300 K": [-0.07, 0.0, 0.11, 0.46], "600 K": [-0.19, -0.06, 0.09, 0.45], "900 K": [-0.33, -0.15, 0.06, 0.44]}, "conductivity_mass_in_electron_masses": {"300 K": [0.62, 0.62, 0.65, 0.86], "600 K": [0.65, 0.65, 0.67, 0.89], "900 K": [0.68, 0.69, 0.71, 0.92]}, "seebeck_mass_in_electron_masses": {"300 K": [0.63, 0.63, 0.65, 0.76], "600 K": [0.65, 0.65, 0.67, 0.74], "900 K": [0.67, 0.67, 0.68, 0.72]}, "highest_power_factor_over_relaxation_time_1e10_W_per_m_K2_s": {"300 K": 3.5, "600 K": 9.7, "900 K": 17}, "doping_at_that_power_factor_per_cm3": {"300 K": 4e+19, "600 K": 1e+20, "900 K": 2e+20}, "seebeck_coefficient_at_that_power_factor_microvolt_per_K": {"300 K": -132, "600 K": -132, "900 K": -138}, "gap_of_these_bands_eV": 1.21}, "structure": {"cell": {"a": 4.563, "b": 14.907, "c": 11.25}, "sites": [["Ag", "4c", 0, 0.4738, 0.25], ["Ba", "4c", 0, 0.7347, 0.25], ["La", "4a", 0, 0, 0], ["Te", "8f", 0, 0.3538, 0.0596], ["Se", "4c", 0, 0.0745, 0.25]], "relaxed_in": "r²SCAN+rVV10", "starting_structure": "a calculated one from the Open Quantum Materials Database"}, "ground_state": {"method": "r²SCAN+rVV10", "program": "dft", "energy_above_hull_meV_per_atom": 0, "magnetic_order": "none"}, "notes_on_the_results": {"notes": ["The bands have a gap of 1.21 eV, against a gap of 1.39 eV without spin–orbit coupling. r²SCAN puts empty f bands too low and filled ones too high, so these results would be unreliable if the narrow f bands of La lay near a band edge, which this calculation doesn't tell.", "Within 0.3 eV of their bottom, the conduction bands have minima at the zone-boundary point k = (0, 1, 0) (one valley). Here k is in the reciprocal axes of the conventional cell. Valleys with a barrier of under 15 meV between them count as one. Where two bands cross, the interpolation can make the crossing look like a valley.", "The sums count the calculated bands' states within 1.2 eV of the band edges, with BoltzTraP2's limit on the Fermi function's argument (fd._FD_XMAX) set to 60. For the second set, our script finds the mean squared velocity at each energy in bins of 0.005 meV, on up to eight randomly shifted k-meshes.", "BoltzTraP2 interpolated the bands from 288 k-points that symmetry leaves distinct, and misses further points near the edges by about 1 meV. The crystal's lattice planes lie up to 11.3 Å apart, so each k-point near a band edge was put on a line of 12 across the zone, at right angles to those planes. As a check, the sums were repeated with lines of half as many, and with a Fourier series that is smoother from one line to the next, each time with other random shifts. That changes the given tables of Seebeck coefficients and conductivities by 5% or less, with a coefficient's size taken as at least 86 μV/K and at most 500. Any that it changes by over 5%, or doesn't give, is null, as is an axis's coefficient wherever its conductivity is. So is any mass or power factor that rests on one, or itself changes by over 10%, or whose best doping isn't settled.", "The undoped values hang on the gap, and the coefficient above all on the assumption that electrons and holes have the same relaxation time. At 600 and 900 K they hold only for a perfect crystal, since a real one's defects can outnumber so few carriers. At 300 K so few carriers cross the gap that they aren't given."]}, "run_times": {"this_property": ["r²SCAN single point, 2 runs (12 atoms): 11 s (24 k-points) and 21 s (120 k-points) on 4 vCPUs (AMD EPYC).", "r²SCAN single point with band energies (12 atoms, 24 k-points, bands at 49 k-points): 7 s on 16 vCPUs (AMD EPYC).", "r²SCAN single point with band energies (12 atoms, 24 k-points, bands at 15 k-points): 15 s on 4 vCPUs (AMD EPYC).", "r²SCAN+SOC single point with band energies, 3 runs (12 atoms, 24 k-points): from 33 s (bands at 48 k-points) to 1.8 min (bands at 89 k-points) on 16 vCPUs, summing to 2.9 min.", "r²SCAN+SOC single point with band energies (12 atoms, 24 k-points, bands at 165 k-points): 2.2 min on 16 vCPUs (Intel Xeon).", "BoltzTraP2, band interpolation and Boltzmann transport, 3 runs (12 atoms, 10 bands): from 10 s (288 irreducible k-points) to 12 s (193 irreducible k-points) on 4 vCPUs (Intel Xeon), summing to 32 s.", "BoltzTraP2, band interpolation and search for valleys (12 atoms, 10 bands, 129 irreducible k-points): 3 s on 4 vCPUs (AMD EPYC).", "Together these used 89 vCPU-minutes."]}}